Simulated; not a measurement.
{"formula": "Mg3GeTe4", "space_group": "I-42m", "property": "band gap under pressure", "method": {"name": "r²SCAN+rVV10, from cells of slightly less and more volume with the shape and atoms relaxed, at 0 K", "program": "dft", "known_error": "In our tests of r²SCAN on nine mostly stiff crystals without moments, the gap's dE/d ln V was on average 1.0 eV from the measured one and its dE/dP 7 meV per GPa, though a soft crystal's error per GPa can be many times that."}, "notes": ["The slopes leave out spin–orbit coupling, which can change them.", "The remaining notes are on the crystal's structure and ground state.", "The gap in r²SCAN+rVV10 is typically 20 to 30% too narrow, by our tests."], "caution": "Some of these results are doubtful; see the notes after them.", "structure": {"cell": {"a": 6.502, "c": 13.019}, "sites": [["Mg", "2a", 0, 0, 0], ["Mg", "4d", 0, 0.5, 0.25], ["Ge", "2b", 0, 0, 0.5], ["Te", "8i", 0.2424, 0.2424, 0.1282]], "relaxed_in": "r²SCAN+rVV10", "starting_structure": "a calculated one from the Alexandria database"}, "values": {"gap_slope_with_pressure_meV_per_GPa": -82.5, "gap_slope_with_log_volume_eV": 3.04, "least_direct_gap_slope_with_log_volume_eV": 1.93, "hydrostatic_bulk_modulus_GPa": 36.9}, "ground_state": {"method": "r²SCAN+rVV10", "program": "dft", "energy_above_hull_meV_per_atom": 115, "band_gap_eV": 1.21, "band_gap_with_spin_orbit_eV": 1.2, "magnetic_order": "none"}, "notes_on_the_results": {"notes": ["With 2% less and more volume (steps of 0.02 in ln V), and the shape and atoms relaxed, the pressure changes by +0.77 and −0.71 GPa, which is a bulk modulus of 36.9 GPa. Each 1% of volume changes a by 0.34% and c by 0.32%.", "The r²SCAN+rVV10 gap changes by −62 meV when squeezed and by +59 meV when stretched, so dE/d ln V is 3.04 eV and dE/dP is −82.5 meV per GPa.", "The least direct gap changes by −40 meV when squeezed and by +37 meV when stretched, so its dE/d ln V is 1.93 eV and its dE/dP is −52.3 meV per GPa.", "Its elastic constants didn't settle whether the structure is mechanically stable, and these results are for it with its symmetry kept."]}, "run_times": {"this_property": ["r²SCAN+rVV10 relaxation in a fixed cell, 5 runs (8 atoms, 147 k-points, 1 step): 5 to 9 s each on 16 vCPUs, summing to 32 s.", "r²SCAN+rVV10 single point with band energies, 3 runs (8 atoms, 32 k-points, bands at 33 k-points): 10 to 23 s each on 4 vCPUs, summing to 43 s.", "Together these used 11 vCPU-minutes."]}}